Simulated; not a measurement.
{"series": "Ions by the loss of Cl from RhClX2, in the gas", "what_changes": "the ligand X", "about": "These values are gathered from the members' own records, and the series may have further members that aren't given here. A pair of members is compared in the methods that have both. The methods disagree on it if two put it in opposite orders, each by more than any stated margin, and it's otherwise too close to tell if one is within that margin. Signs are counted likewise. A percentage is null where the mean size is within the margin. Agreement between methods doesn't show that they're right.", "quantities": [{"quantity": "the threshold at 0 K of dissociative attachment, with the electron on what is lost, in eV", "methods_and_checks": ["A threshold is the least energy that an electron has to bring for the parts at rest, with no barrier or resonance calculated, and a negative one means that the step gives out energy. Single points in PySCF, in a triple-zeta basis with diffuse functions (quadruple zeta for CCSD(T)), on ωB97X-D3(BJ) structures, with a shared spin–orbit shift and, unless the value is vertical, zero-point energy. A member may never have been made. Each ion has the lowest form that any start reached. Other isomers weren't searched for, and may lie lower. Thresholds of attachment aren't checked against measurements."], "members": [{"member": "e⁻ + RhH2Cl → RhH2 + Cl⁻ (X = H)", "note": "One start of RhH2Cl rearranged or fell apart, and ended 0.2 eV lower in the search's def2-SVP. The values are for the intact form.", "ωB97M-V": -0.5, "PBE0-D3(BJ)": -0.43, "r²SCAN-D4": -0.29, "B2GP-PLYP-D3(BJ)": -0.36, "CCSD(T)": -0.37}, {"member": "e⁻ + RhF2Cl → RhF2 + Cl⁻ (X = F)", "ωB97M-V": -1.74, "PBE0-D3(BJ)": -1.43, "r²SCAN-D4": -1.01, "B2GP-PLYP-D3(BJ)": -1.53, "CCSD(T)": -1.54}, {"member": "e⁻ + RhClBr2 → RhBr2 + Cl⁻ (X = Br)", "note": "The methods disagree on the spin of RhClBr2: the triplet is lower in PBE0-D3(BJ) and r²SCAN-D4, by up to 0.22 eV. The relaxed RhClBr2 is taken as the singlet in every method. The methods disagree on the spin of RhClBr2: the quintet is lower in r²SCAN-D4, by up to 0.05 eV. The relaxed RhClBr2 is taken as the singlet in every method.", "ωB97M-V": -1.49, "PBE0-D3(BJ)": -1.38, "r²SCAN-D4": -1.15, "B2GP-PLYP-D3(BJ)": -1.01, "CCSD(T)": -1.25}], "agreement": {"margin": 0.05, "all methods": {"on_each_member's_sign": {"agree": 3, "disagree": 0}, "on_each_pair's_order": {"agree": 2, "disagree": 1}}, "PBE0-D3(BJ) against ωB97M-V": {"on_each_member's_sign": {"agree": 3, "disagree": 0}, "on_each_pair's_order": {"agree": 2, "disagree": 0, "too_close_to_tell": 1}, "mean_difference": 0.163, "mean_absolute_difference_as_percent_of_the_mean_size": 13.1, "mean_absolute_difference_in_changes_between_members_as_percent_of_their_mean_size": 19.4}, "r²SCAN-D4 against ωB97M-V": {"on_each_member's_sign": {"agree": 3, "disagree": 0}, "on_each_pair's_order": {"agree": 2, "disagree": 1}, "mean_difference": 0.427, "mean_absolute_difference_as_percent_of_the_mean_size": 34.3, "mean_absolute_difference_in_changes_between_members_as_percent_of_their_mean_size": 41.9}, "B2GP-PLYP-D3(BJ) against ωB97M-V": {"on_each_member's_sign": {"agree": 3, "disagree": 0}, "on_each_pair's_order": {"agree": 3, "disagree": 0}, "mean_difference": 0.277, "mean_absolute_difference_as_percent_of_the_mean_size": 22.3, "mean_absolute_difference_in_changes_between_members_as_percent_of_their_mean_size": 27.4}, "CCSD(T) against ωB97M-V": {"on_each_member's_sign": {"agree": 3, "disagree": 0}, "on_each_pair's_order": {"agree": 3, "disagree": 0}, "mean_difference": 0.19, "mean_absolute_difference_as_percent_of_the_mean_size": 15.3, "mean_absolute_difference_in_changes_between_members_as_percent_of_their_mean_size": 8.9}}}, {"quantity": "the threshold at 0 K of dissociative ionisation, in eV", "methods_and_checks": ["A threshold is the least energy that an electron has to bring for the parts at rest, with no barrier or resonance calculated, and a negative one means that the step gives out energy. Single points in PySCF, in a triple-zeta basis with diffuse functions (quadruple zeta for CCSD(T)), on ωB97X-D3(BJ) structures, with a shared spin–orbit shift and, unless the value is vertical, zero-point energy. A member may never have been made. Each ion has the lowest form that any start reached. Other isomers weren't searched for, and may lie lower. The check that follows covers only the members that are marked as within it. On 16 measured thresholds of dissociative ionisation (of halomethanes, three hydrides and three carbonyls), ωB97M-V is off by a mean of 0.25 eV (2.1%), which passes the limit of 3% that was set beforehand, as do its trends."], "members": [{"member": "e⁻ + RhF2Cl → RhF2⁺ + Cl + 2 e⁻ (X = F)", "ωB97M-V": 12.63, "PBE0-D3(BJ)": 12.78, "r²SCAN-D4": 13.06, "B2GP-PLYP-D3(BJ)": 12.74, "CCSD(T)": 12.8}, {"member": "e⁻ + RhClBr2 → RhBr2⁺ + Cl + 2 e⁻ (X = Br)", "note": "The methods disagree on the spin of RhClBr2: the triplet is lower in PBE0-D3(BJ) and r²SCAN-D4, by up to 0.22 eV. The relaxed RhClBr2 is taken as the singlet in every method. The methods disagree on the spin of RhClBr2: the quintet is lower in r²SCAN-D4, by up to 0.05 eV. The relaxed RhClBr2 is taken as the singlet in every method. Its own record has more doubts.", "ωB97M-V": 11.78, "PBE0-D3(BJ)": 11.68, "r²SCAN-D4": 11.78, "B2GP-PLYP-D3(BJ)": 12.0, "CCSD(T)": 11.76}], "agreement": {"margin": 0.05, "all methods": {"on_each_member's_sign": {"agree": 2, "disagree": 0}, "on_each_pair's_order": {"agree": 1, "disagree": 0}}, "PBE0-D3(BJ) against ωB97M-V": {"on_each_member's_sign": {"agree": 2, "disagree": 0}, "on_each_pair's_order": {"agree": 1, "disagree": 0}, "mean_difference": 0.025, "mean_absolute_difference_as_percent_of_the_mean_size": 1.0, "mean_absolute_difference_in_changes_between_members_as_percent_of_their_mean_size": 29.4}, "r²SCAN-D4 against ωB97M-V": {"on_each_member's_sign": {"agree": 2, "disagree": 0}, "on_each_pair's_order": {"agree": 1, "disagree": 0}, "mean_difference": 0.215, "mean_absolute_difference_as_percent_of_the_mean_size": 1.8, "mean_absolute_difference_in_changes_between_members_as_percent_of_their_mean_size": 50.6}, "B2GP-PLYP-D3(BJ) against ωB97M-V": {"on_each_member's_sign": {"agree": 2, "disagree": 0}, "on_each_pair's_order": {"agree": 1, "disagree": 0}, "mean_difference": 0.165, "mean_absolute_difference_as_percent_of_the_mean_size": 1.4, "mean_absolute_difference_in_changes_between_members_as_percent_of_their_mean_size": 12.9}, "CCSD(T) against ωB97M-V": {"on_each_member's_sign": {"agree": 2, "disagree": 0}, "on_each_pair's_order": {"agree": 1, "disagree": 0}, "mean_difference": 0.075, "mean_absolute_difference_as_percent_of_the_mean_size": 0.8, "mean_absolute_difference_in_changes_between_members_as_percent_of_their_mean_size": 22.4}}}, {"quantity": "the threshold at 0 K of dissociative attachment, with the electron on what remains, in eV", "methods_and_checks": ["A threshold is the least energy that an electron has to bring for the parts at rest, with no barrier or resonance calculated, and a negative one means that the step gives out energy. Single points in PySCF, in a triple-zeta basis with diffuse functions (quadruple zeta for CCSD(T)), on ωB97X-D3(BJ) structures, with a shared spin–orbit shift and, unless the value is vertical, zero-point energy. A member may never have been made. Each ion has the lowest form that any start reached. Other isomers weren't searched for, and may lie lower. Thresholds of attachment aren't checked against measurements."], "members": [{"member": "e⁻ + RhF2Cl → RhF2⁻ + Cl (X = F)", "ωB97M-V": -0.66, "PBE0-D3(BJ)": -0.33, "r²SCAN-D4": 0.0, "B2GP-PLYP-D3(BJ)": -0.66, "CCSD(T)": -0.69}, {"member": "e⁻ + RhClBr2 → RhBr2⁻ + Cl (X = Br)", "note": "The methods disagree on the spin of RhClBr2: the triplet is lower in PBE0-D3(BJ) and r²SCAN-D4, by up to 0.22 eV. The relaxed RhClBr2 is taken as the singlet in every method. The methods disagree on the spin of RhClBr2: the quintet is lower in r²SCAN-D4, by up to 0.05 eV. The relaxed RhClBr2 is taken as the singlet in every method.", "ωB97M-V": -1.45, "PBE0-D3(BJ)": -1.16, "r²SCAN-D4": -0.85, "B2GP-PLYP-D3(BJ)": -1.09, "CCSD(T)": -1.27}], "agreement": {"margin": 0.05, "all methods": {"on_each_member's_sign": {"agree": 1, "disagree": 0, "too_close_to_tell": 1}, "on_each_pair's_order": {"agree": 1, "disagree": 0}}, "PBE0-D3(BJ) against ωB97M-V": {"on_each_member's_sign": {"agree": 2, "disagree": 0}, "on_each_pair's_order": {"agree": 1, "disagree": 0}, "mean_difference": 0.31, "mean_absolute_difference_as_percent_of_the_mean_size": 29.4, "mean_absolute_difference_in_changes_between_members_as_percent_of_their_mean_size": 5.1}, "r²SCAN-D4 against ωB97M-V": {"on_each_member's_sign": {"agree": 1, "disagree": 0, "too_close_to_tell": 1}, "on_each_pair's_order": {"agree": 1, "disagree": 0}, "mean_difference": 0.63, "mean_absolute_difference_as_percent_of_the_mean_size": 59.7, "mean_absolute_difference_in_changes_between_members_as_percent_of_their_mean_size": 7.6}, "B2GP-PLYP-D3(BJ) against ωB97M-V": {"on_each_member's_sign": {"agree": 2, "disagree": 0}, "on_each_pair's_order": {"agree": 1, "disagree": 0}, "mean_difference": 0.18, "mean_absolute_difference_as_percent_of_the_mean_size": 17.1, "mean_absolute_difference_in_changes_between_members_as_percent_of_their_mean_size": 45.6}, "CCSD(T) against ωB97M-V": {"on_each_member's_sign": {"agree": 2, "disagree": 0}, "on_each_pair's_order": {"agree": 1, "disagree": 0}, "mean_difference": 0.075, "mean_absolute_difference_as_percent_of_the_mean_size": 10.0, "mean_absolute_difference_in_changes_between_members_as_percent_of_their_mean_size": 26.6}}}]}